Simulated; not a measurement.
{"formula": "K2NaTlP2", "space_group": "Ibam", "property": "refractive index and optical absorption", "method": {"name": "r²SCAN+rVV10 by independent particles, moved to HSE06's gap, without excitons, local fields, phonons or spin–orbit coupling", "program": "dft", "known_error": "In our tests on 54 crystals with direct gaps over 1.2 eV, it missed the refractive index measured below the gap by 3% on average, while Abbe numbers were about a quarter too high, and absorption near the edge was often only half the measured."}, "notes": ["If p, d or f levels of Tl form a band edge, spin–orbit coupling mixes them, which can brighten a weak or forbidden transition, though not one that parity forbids, and can shrink the spread between polarisations.", "The onsets share the error of HSE06's gap. In our tests on 150 semiconductors to which it gave 1 to 4 eV, HSE06 missed the measured gap by 0.3 eV on average, and was up to about 1 eV too narrow in ionic ones.", "Coordinates of k are in the reciprocal axes of the conventional cell.", "The remaining notes are on the crystal's structure and ground state.", "Without spin–orbit coupling, a narrow gap in r²SCAN+rVV10 of a compound of Sb, Te, Hg or Tl can be too wide as well as too narrow."], "caution": "Some of these results are doubtful; see the notes after them.", "values": {"refractive_index_at_long_wavelengths": 2.75, "electronic_permittivity": 7.54, "refractive_index_at_589_nm": 3.51, "refractive_index_at_589_nm_by_polarisation": {"along a": 3.45, "along b": 3.43, "along c": 3.65}, "birefringence_at_long_wavelengths": 0.216, "birefringence_at_589_nm": 0.216, "abbe_number": null, "onset_of_direct_absorption_at_1_per_μm_eV": 1.59, "onset_above_band_gap_eV": 0.22, "onset_of_direct_absorption_at_10_per_μm_eV": 2.04, "direct_absorption_at_589_nm_per_μm": 15, "efficiency_of_an_ideal_solar_cell_0.5_μm_thick_by_direct_absorption_percent": 26.7}, "structure": {"cell": {"a": 6.574, "b": 14.949, "c": 6.725}, "sites": [["K", "8j", 0.2424, 0.1752, 0], ["Na", "4a", 0, 0, 0.25], ["Tl", "4b", 0.5, 0, 0.25], ["P", "8j", 0.2239, 0.3975, 0]], "relaxed_in": "r²SCAN+rVV10", "starting_structure": "a calculated one from the Alexandria database"}, "ground_state": {"method": "r²SCAN+rVV10", "program": "dft", "energy_above_hull_meV_per_atom": 29, "magnetic_order": "none"}, "notes_on_the_results": {"notes": ["Every transition is moved up by 0.41 eV, which makes the least direct gap 1.38 eV, as in HSE06. That is also its band gap, to within 0.02 eV.", "The transition across r²SCAN+rVV10's least direct gap, at the zone-boundary point k = (0, 1, 0), is forbidden or nearly so: its Kane energy 2|p|²/m is under 0.01 eV. The first transition at that point whose mean Kane energy is 1 eV or more lies 1.25 eV higher.", "Some polarisation reaches 1 per μm at 1.47 eV, and at 1.73 eV all of them do, a spread of 0.26 eV. By axis, it is first reached at 1.47 eV along a, 1.73 eV along b and 1.65 eV along c.", "Up to 8 eV, the mean ε₂, smoothed by 0.1 eV, has peaks of 8.9 at 2.7 eV, 7.9 at 3.7 eV and 11 at 4.6 eV.", "Light of 589 nm lies above the direct gap, so the index there is the real part of a complex one, which we haven't tested and which can change fast with the wavelength. The mean index rises by 0.1488 from 656 to 486 nm, for an Abbe number of 16.8, which doesn't count, since the crystal absorbs at or near those wavelengths.", "Sunlight (AM1.5G) offers 34.0 mA/cm² above the band gap of 1.37 eV, of which a film 500 nm thick on a mirror, with no reflection at its front, absorbs 27.2. With only the radiative loss of a perfect absorber with that gap, a film's efficiency would be 26.7%."]}, "run_times": {"this_property": ["HSE06 single point with band energies (12 atoms, 48 k-points, bands at 3 k-points): 46 s on 16 vCPUs (Intel Xeon).", "r²SCAN+rVV10 single point with independent-particle optics (12 atoms, 120 k-points, 60-point k-mesh for the optics, 110 bands, k·p interpolation between the k-points): 84 s on 4 vCPUs (Intel Xeon).", "r²SCAN+rVV10 single point with independent-particle optics (12 atoms, 120 k-points, 1 k-point for the optics, 19 empty bands): 43 s on 4 vCPUs (Intel Xeon).", "Together these used 21 vCPU-minutes."]}}